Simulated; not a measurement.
{"formula": "Sc3GaC", "space_group": "Pm-3m", "property": "Seebeck coefficient against doping and temperature", "of": {"carriers": "holes"}, "method": {"name": "Boltzmann equation at a constant relaxation time, on HSE06's bands with spin–orbit coupling, as our own script fitted them to its levels and r²SCAN's", "program": "The DFT code and BoltzTraP2 26.3.1", "known_error": "In our tests on five undoped semimetals at 300 K, it had the wrong sign in two, and missed the measured coefficients by 8 to 79 μV/K, while it gave another, Fe₂VAl, a false gap of about 1 eV. In later tests with the DFT code on ScAs and WSi₂, whose bands overlap by over 1 eV, it had the right signs, and missed their small coefficients by up to 7 μV/K. Our only test on a doped crystal whose bands overlap by over 0.1 eV in r²SCAN was Cu₃SbSe₄, which is really a semiconductor, and there it missed measured coefficients by up to 370 μV/K."}, "notes": ["BoltzTraP2 interpolated the bands from 141 k-points that symmetry leaves distinct, and misses further points near the edges by about 2 meV.", "Each mass is that of one parabolic band with as many holes and the same conductivity or Seebeck coefficient. Those are of the holes alone, and count the undoped crystal's own among them.", "While one sign of carrier conducts, the coefficient depends on how the relaxation time changes with energy, and not on its length. The second set of values has scattering in proportion to the density of states, which in doped crystals missed measurements by more, nearly always falling short, and sometimes had the wrong sign. Among undoped semimetals it had the measured sign in CoSi, NbP, NbAs, TaAs and ScAs, but on r²SCAN's bands not in Fe₂VAl.", "Doping only moves the Fermi level in the static crystal's bands, which is crude at 10²¹ per cm³. Phonon drag and polarons are left out, and whether the crystal can be so doped or so heated isn't calculated."], "caution": "Some of these results are doubtful; see the notes after them.", "values": {"net_doping_per_cm3": [1e+18, 1e+19, 1e+20, 1e+21], "seebeck_coefficient_microvolt_per_K": {"300 K": [-31, -30, -5, 41], "600 K": [-26, -23, 5, 76], "900 K": [-11, -8, 15, 99]}, "seebeck_coefficient_with_scattering_by_density_of_states_microvolt_per_K": {"300 K": [24, 25, 22, -15], "600 K": [25, 25, 22, -16], "900 K": [17, 17, 15, -11]}, "conductivity_over_relaxation_time_1e18_per_ohm_m_s": {"300 K": [13, 13, 11, 40], "600 K": [15, 15, 14, 38], "900 K": [19, 19, 19, 37]}, "undoped_seebeck_coefficient_microvolt_per_K": {"300 K": -32, "600 K": -26, "900 K": -11}, "undoped_seebeck_coefficient_with_scattering_by_density_of_states_microvolt_per_K": {"300 K": 24, "600 K": 25, "900 K": 17}, "undoped_conductivity_over_relaxation_time_1e18_per_ohm_m_s": {"300 K": 13, "600 K": 15, "900 K": 19}, "undoped_carriers_of_each_sign_per_cm3": {"300 K": 8.1e+19, "600 K": 1.2e+20, "900 K": 1.9e+20}, "fermi_level_below_the_valence_band_top_eV": {"300 K": [0.14, 0.14, 0.19, 0.45], "600 K": [0.16, 0.16, 0.2, 0.43], "900 K": [0.17, 0.17, 0.2, 0.4]}, "conductivity_mass_in_electron_masses": {"300 K": [0.42, 0.42, 0.45, 0.71], "600 K": [0.47, 0.47, 0.49, 0.73], "900 K": [0.56, 0.56, 0.58, 0.78]}, "seebeck_mass_in_electron_masses": {"300 K": [0.46, 0.46, 0.47, 1.4], "600 K": [0.55, 0.55, 0.59, 1.3], "900 K": [0.74, 0.75, 0.79, 1.3]}, "highest_power_factor_over_relaxation_time_1e10_W_per_m_K2_s": {"300 K": 6.8, "600 K": 22, "900 K": 36}, "doping_at_that_power_factor_per_cm3": {"300 K": 1e+21, "600 K": 1e+21, "900 K": 1e+21}, "seebeck_coefficient_at_that_power_factor_microvolt_per_K": {"300 K": 41, "600 K": 76, "900 K": 99}, "overlap_of_these_bands_eV": 0.25}, "structure": {"cell": {"a": 4.467}, "sites": [["Sc", "3c", 0, 0.5, 0.5], ["Ga", "1a", 0, 0, 0], ["C", "1b", 0.5, 0.5, 0.5]], "relaxed_in": "r²SCAN", "starting_structure": "a calculated one from the Materials Project"}, "ground_state": {"method": "r²SCAN", "program": "dft", "energy_above_hull_meV_per_atom": 0, "magnetic_order": "none"}, "notes_on_the_results": {"notes": ["The bands are r²SCAN's, corrected by a fit to HSE06's own levels at 44 k-points. Near the edges the fit misses a point that is left out of it by about 3 meV, on average.", "The bands have an overlap of 0.25 eV, against an overlap of 0.15 eV in r²SCAN with spin–orbit coupling. A narrow gap or an overlap can change much with the method, and these results with it.", "Within 0.3 eV of their top, the valence bands have maxima at Γ (one valley).", "If the real crystal has a gap, even HSE06 may leave it too narrow or closed, since the structure was relaxed without one, which can move the bonds that set it.", "The undoped crystal's own electrons and holes change the coefficient by 10 μV/K or more up to 10²⁰ per cm³ at 300 K, up to 10²⁰ at 600 K and up to 10²¹ at 900 K, and the second set's often at heavier doping and lower temperature too. Those values, of which some even have their sign reversed, hang on the overlap, and on giving electrons and holes the same relaxation time.", "The undoped values hang on the overlap, and the coefficient above all on the assumption that electrons and holes have the same relaxation time. At 300, 600 and 900 K the two sets disagree even in its sign, so the bands alone don't settle it.", "The highest power factor is sought among the dopings of 10¹⁷ to 10²¹ per cm³ that give the coefficient the carriers' own sign, and leave the Fermi level within 0.5 eV of the overlap. At 300, 600 and 900 K it is still rising at one of those limits. At 300, 600 and 900 K its coefficient is under 100 μV/K in size, so the carriers' own conduction of heat would leave a poor thermoelectric.", "The remaining notes are on the crystal's structure and ground state.", "The ground state's bands, in r²SCAN, touch or overlap only slightly, and that functional can close a real gap."]}, "run_times": {"this_property": ["r²SCAN+SOC single point with band energies, 5 runs (5 atoms, 9×9×9 k-mesh): from 10 s (bands at 11 k-points) to 16 s (bands at 28 k-points) on 4 vCPUs (AMD EPYC), summing to 66 s.", "r²SCAN+SOC single point with band energies, 2 runs (5 atoms, 9×9×9 k-mesh): 8 s (bands at 50 k-points) and 10 s (bands at 40 k-points) on 16 vCPUs (AMD EPYC).", "Gaussian-process model of a hybrid's correction to the bands, 3 runs: 1 to 2 s each on 4 vCPUs (AMD EPYC), summing to 4 s.", "HSE06+SOC single point with band energies, 2 runs (5 atoms, 5×5×5 k-mesh, light settings): 5.3 min (bands at 15 k-points) and 6.6 min (bands at 19 k-points) on 16 vCPUs (AMD EPYC).", "BoltzTraP2, band interpolation and Boltzmann transport (5 atoms, 5 bands, 141 irreducible k-points): 9 s on 4 vCPUs (AMD EPYC).", "BoltzTraP2, band interpolation and search for valleys (5 atoms, 5 bands, 141 irreducible k-points): 9 s on 4 vCPUs (AMD EPYC).", "Together these used 3.3 vCPU-hours."]}}